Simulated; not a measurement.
{"formula": "Sr2CrNbO6", "space_group": "C2/m", "property": "effective masses", "method": {"name": "r²SCAN+U without spin–orbit coupling or phonons, as the bare bands' conductivity masses, averaged over each edge's carriers at 300 K", "program": "The DFT code and BoltzTraP2 26.3.1", "known_error": "We have no test on magnets, whose masses depend strongly on the functional and the U."}, "notes": ["A carrier's mass is the harmonic mean over directions.", "The distance to the next band is the least at one k-point, among the states within 0.1 eV of the edge.", "The masses are averaged over magnetic domains.", "The moments are held in their order, which a real crystal may have lost at 300 K. Another order, even of nearly the same energy, can halve or double a heavy mass.", "These masses can depend strongly on the U, and with the same U two codes differed by a quarter in one of our tests. Real carriers in such a crystal may hop as small polarons, which are left out.", "The remaining notes are on the crystal's structure and ground state.", "In our tests on oxides, the gap in r²SCAN with a U missed measured ones by 0.5 eV on average, and was about as often too wide as too narrow.", "r²SCAN+U can choose the wrong magnetic order, or give one to a crystal that really has none."], "values": {"electron_mass_mₑ": 0.73, "electron_masses_by_direction_mₑ": {"normal to the bc plane": 0.49, "along c": 0.97, "along b": 0.98}, "electron_density_of_states_mass_mₑ": 1.8, "effective_density_of_conduction_states_at_300_K_per_cm3": 6.1e+19, "distance_to_the_next_conduction_band_of_its_spin_eV": 0.32, "hole_mass_mₑ": 2.8, "hole_masses_by_direction_mₑ": {"normal to the bc plane": 1.9, "along c": 3.7, "along b": 3.7}, "hole_density_of_states_mass_mₑ": 4.4, "effective_density_of_valence_states_at_300_K_per_cm3": 2.3e+20, "distance_to_the_next_valence_band_of_its_spin_eV": 0.28}, "structure": {"cell": {"a": 9.654, "b": 5.572, "c": 5.594, "beta": 125.39}, "sites": [["Sr", "4i", 0.2503, 0, 0.7516], ["Cr", "2a", 0, 0, 0], ["Nb", "2d", 0, 0.5, 0.5], ["O", "4i", 0.2501, 0, 0.2887], ["O", "8j", 0.0198, 0.2499, 0.7696]], "relaxed_in": "r²SCAN+U (U = 1 eV on Cr)", "starting_structure": "a calculated one from the Alexandria database"}, "ground_state": {"method": "r²SCAN+U", "program": "dft", "energy_above_hull_meV_per_atom": 0, "magnetic_order": "antiferromagnetic"}, "notes_on_the_results": {"notes": ["The magnetic cell is twice as large as the crystal's primitive cell. That folds the bands, so the next band can be the same one, brought from another wavevector."]}, "run_times": {"this_property": ["r²SCAN+U single point with band energies, 5 runs (20 atoms, 150 k-points, spin-polarised): from 36 s (bands at 110 k-points) to 60 s (bands at 320 k-points) on 16 vCPUs (AMD EPYC), summing to 3.7 min.", "BoltzTraP2, band interpolation and Boltzmann transport (20 atoms, 10 bands, 633 irreducible k-points): 9 s on 4 vCPUs (AMD EPYC).", "Together these used 60 vCPU-minutes."]}}